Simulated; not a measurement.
{"formula": "Y4As3P", "space_group": "Cmmm", "property": "electric field gradients and quadrupole couplings", "method": {"name": "r²SCAN", "program": "dft", "known_error": "In our tests on 74 crystals, 83 quadrupole couplings of various elements lay typically 10% from the measured ones, and within 25% four times in five, though small ones can be far off."}, "notes": ["The gradients are for atoms at rest. Vzz is the tensor's principal value of largest size. A coupling is the size of eQVzz/h, for the isotope's tabulated quadrupole moment Q (Stone, IAEA, INDC(NDS)-0833, 2021). A site's number counts its element's sites in the structure's order."], "caution": "Some of these results are doubtful; see the notes after them.", "structure": {"cell": {"a": 8.189, "b": 11.579, "c": 4.093}, "sites": [["Y", "4g", 0.2461, 0, 0], ["Y", "4j", 0, 0.248, 0.5], ["As", "2c", 0.5, 0, 0.5], ["As", "4e", 0.25, 0.25, 0], ["P", "2d", 0, 0, 0.5]], "relaxed_in": "r²SCAN", "starting_structure": "a calculated one from the Alexandria database"}, "values": {"sites": {"Y1": {"Vzz_1e21_V_per_m2": -0.13, "asymmetry": 0.08}, "Y2": {"Vzz_1e21_V_per_m2": 0.12, "asymmetry": 0.04}, "As1": {"Vzz_1e21_V_per_m2": -0.22, "asymmetry": 0.43, "Vzz_axis": "along c", "isotope": "75As", "quadrupole_coupling_size_MHz": 1.63, "highest_NQR_line_MHz": 0.839}, "As2": {"Vzz_1e21_V_per_m2": -0.31, "asymmetry": 0.86, "Vzz_axis": "at 41° to its shortest bond (to Y)", "isotope": "75As", "quadrupole_coupling_size_MHz": 2.31, "highest_NQR_line_MHz": 1.29}, "P": {"Vzz_1e21_V_per_m2": -0.11, "asymmetry": 0.71}}}, "ground_state": {"method": "r²SCAN", "program": "dft", "energy_above_hull_meV_per_atom": 4, "magnetic_order": "none"}, "notes_on_the_results": {"notes": ["At As1, a coarser mesh of k-points changes the gradient by 6%.", "By Löwdin's projections, As1's p orbital along the axis of Vzz holds 1.37 electrons, and the two across it 1.36 each on average; As2's p orbital along the axis of Vzz holds 1.37 electrons, and the two across it 1.36 each on average. These counts move charge from anions to cations, so they compare only between sites with like neighbours, and to about 0.03 electron. In our tests an imbalance of under 0.2 electron followed the gradient poorly.", "At Y1, Y2 and P, a coarser mesh of k-points may change the gradient by up to a quarter, or by 0.04 × 10²¹ V/m² where it is small.", "Where the asymmetry is near 1, Vzz's sign and axis say little."]}, "run_times": {"this_property": ["r²SCAN single point with electric field gradients, 2 runs (8 atoms): 10 s (960 k-points) and 20 s (2,000 k-points) on 16 vCPUs (AMD EPYC).", "r²SCAN single point (8 atoms, 432 k-points): 26 s on 4 vCPUs (AMD EPYC).", "Together these used 9.7 vCPU-minutes."]}}